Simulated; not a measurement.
{"step": "CH3NC(CH3)NCH2* → CH3CNCH3* + CH2N*", "face": "θ-CuAl₂(001)", "about": "Part of a network of reactions for the thermal atomic layer deposition of CuAl2 on itself. The slab was cut from the crystal at rev-vdW-DF2's lattice (a = 6.044, c = 4.870 Å), and is 7.1 Å thick, with its lowest 55% of atoms held and Al outermost. In rev-vdW-DF2 it had the lowest surface energy of 29 endings of 9 low-index faces that aren't polar, each in its smallest cell, at chemical potentials midway between those of the film's equilibria with its two neighbouring solids. In rev-vdW-DF2's tests of this slab with Cl, CO and an adatom, a finer k-mesh than the energies' moved an energy of adsorption by up to 0.07 eV (5.8%), a wider cell (where the site was the same) by 0.02 eV (1.8%), and more held layers by 0.10 eV (8.0%), where the percentages are of those energies' mean size. The film is taken to be this form of the crystal, though it may grow in another, or be amorphous.", "method": "Plane-wave PAW DFT in our DFT code. rev-vdW-DF2 made the structures and vibrations, from starts that learned potentials proposed, and r²SCAN+rVV10, optB88-vdW and RPBE are single points on those structures. optB88-vdW is close kin to rev-vdW-DF2, so their agreement shows little, and RPBE has no dispersion, so it binds large fragments too weakly. A star marks what is adsorbed. Each fragment is alone in its cell on a clean face, where a film that grows is crowded and rough. Energies are electronic, with no zero-point energy unless they say so. The slab is Al64Cu24, with its lowest 48 atoms held, in a cell of 1.46 nm² by 25 Å, with a dipole correction. Its k-mesh is 3×3 for structures and 3×3 for energies, which are extrapolated from a Gaussian smearing of 0.2 eV. Each energy had a search for lower electronic states. rev-vdW-DF2's also tested for a magnet, and the other methods have spin only where it found one. Wavenumbers are with the slab held still, so by the reduced mass the stretch of a bond to one of its atoms is too low, by up to about half where that atom is much the lighter. Reactants and products are each at their lowest found, and apart, from runs that aren't among those timed here. Free molecules and solids were relaxed in rev-vdW-DF2 too, in cells and meshes of their own, and each method has one cutoff for them and the slab. Atoms count as bonded within 1.22 times the sum of their covalent radii plus 0.1 Å, and hollows of different stacking aren't told apart.", "search": "The learned potential PET-MAD began 18 scans and 40 guesses with the bonds half made, and refined the lowest, which it also tried at 24 other places. Another learned potential climbed from 32 copies of the lowest tops. DFT tried 3 of the lowest paths, and a lower one may exist. Moves between sites and conformers are taken to be faster than the step. One calculator jumped between all these structures, which is the likely cause of any warning on its trajectory's energy.", "known_errors": ["Against 15 barriers of small molecules on Ru, Rh, Ir and NiAl, derived from measurements (three are those of functionals that match molecular beams, one of them RPBE), the mean absolute error was 0.41 eV (46% of the mean size) in rev-vdW-DF2, 0.50 (55%) in r²SCAN+rVV10, 0.35 (39%) in optB88-vdW and 0.16 (18%) in RPBE. On average rev-vdW-DF2 put the 7 from the gas 0.56 eV (77%) too low, the 5 splittings on the surface 0.29 eV (31%) too low and the 3 recombinations 0.28 eV (22%) too high. In rev-vdW-DF2, 29 differences between them of over 0.2 eV (0.87 on average) were 58% off, and 86% had the right sign. So rev-vdW-DF2 missed our pass mark (0.2 eV and 25%, with differences under 50% off and 85% right in sign). RPBE met it. Trends between faces are barely tested. No measured case had a halogen, a precursor or a large ligand, or was on Mo or a silicide.", "A random 162 steps were searched again on PET-MAD alone, about three times as hard and from another seed. In rev-vdW-DF2 its top was over 0.1 eV lower (about 14% of a typical barrier) in 24, and that much higher in 11. Only 10 of the lower ones were converged saddles that lead to the products, and those were at most 0.5 eV lower.", "As a test of the program alone, VASP made r²SCAN+rVV10 single points on the same structures for 1099 steps of smaller fragments without spin. Its barriers differed from our DFT code's by a mean 0.004 eV (0.6% of their mean size), and by at most 0.03."], "outcome": "The top is a saddle that was converged on DFT's forces, with a negative curvature along its mode. DFT relaxations from its two sides gave the structures before and after it. Those could stop at 0.05 eV/Å, so either may be a shelf and no true minimum.", "top_above_the_reactants_eV": {"rev-vdW-DF2": 0.97, "r²SCAN+rVV10": 1.1, "optB88-vdW": 0.87, "RPBE": 1.04, "range": "0.23 eV, 23% of their mean size (0.23 eV without RPBE)"}, "top_above_the_free_molecule_eV": {"rev-vdW-DF2": -2.5, "r²SCAN+rVV10": -2.71, "optB88-vdW": -2.68, "RPBE": -1.25, "range": "1.46 eV, 64% of their mean size (0.21 eV without RPBE)", "signs": "agree"}, "reaction_energy_eV": {"rev-vdW-DF2": 0.01, "r²SCAN+rVV10": 0.08, "optB88-vdW": -0.1, "RPBE": 0.04, "range": "0.18 eV, of values near zero (0.18 eV without RPBE)", "signs": "differ"}, "rates": {"about": "By transition-state theory, at kT/h over the highest in free energy of the top and the two sides, with no tunnelling, diffusion or count of equivalent paths. Where two fragments meet, a constant is per site, and is to be multiplied by both coverages. The adsorbate's atoms vibrate harmonically on a rigid slab, with imaginary modes and those under 50 cm⁻¹ raised to that, which understates the entropy of what is loosely bound.", "°C": [200, 300, 400], "forward": {"rev-vdW-DF2_zero_point_change_to_the_top_eV": -0.1, "rev-vdW-DF2_prefactor_over_the_top_at_300_°C_per_s": "1.5e+12", "log10_rate_constant_per_s": {"rev-vdW-DF2": [2.9, 4.5, 5.7], "r²SCAN+rVV10": [1.5, 3.4, 4.7], "optB88-vdW": [3.9, 5.4, 6.5], "RPBE": [2.1, 3.9, 5.2], "range": [2.4, 2.0, 1.8], "range_without_RPBE": [2.4, 2.0, 1.8]}}, "backward": {"rev-vdW-DF2_zero_point_change_to_the_top_eV": 0.01, "rev-vdW-DF2_prefactor_over_the_top_at_300_°C_per_s": "4.2e+12", "log10_rate_constant_per_s": {"rev-vdW-DF2": [2.3, 4.1, 5.4], "r²SCAN+rVV10": [1.5, 3.5, 4.8], "optB88-vdW": [2.1, 3.9, 5.2], "RPBE": [1.7, 3.6, 5.0], "range": [0.8, 0.6, 0.6], "range_without_RPBE": [0.8, 0.6, 0.6]}}, "from_the_gas": {"about": "Of an ideal gas that is trapped at every collision, and then either leaves or takes this step, on 15 sites a nm².", "collisions_per_site_and_s_at_10_Pa": [8800.0, 8000.0, 7400.0], "log10_chance_per_collision": {"rev-vdW-DF2": [0.0, 0.0, 0.0], "r²SCAN+rVV10": [0.0, 0.0, 0.0], "optB88-vdW": [0.0, 0.0, 0.0], "RPBE": [0.0, 0.0, 0.0], "range": [0.0, 0.0, 0.0], "range_without_RPBE": [0.0, 0.0, 0.0]}}}, "in_rev-vdW-DF2": {"apart": {"CH3NC(CH3)NCH2*": "C to 1 Al; N to 2 Al; N to 1 Al", "CH2N*": "C to 1 Al; N to 2 Al", "CH3CNCH3*": "C to 2 Al; N to 1 Al"}, "along_the_path": {"before": {"eV_against_the_top_on_the_structures_mesh": -0.3, "parting_N4–C5_Å": 1.45, "bonded": "C to 1 Al (×2); N to 1 Al (×2)"}, "top": {"eV_against_the_top_on_the_structures_mesh": 0.0, "parting_N4–C5_Å": 1.9, "bonded": "C to 1 Al (×2); N to 2 Al; N to 1 Al"}, "after": {"eV_against_the_top_on_the_structures_mesh": -0.18, "parting_N4–C5_Å": 2.58, "bonded": "C to 1 Al (×2); N to 2 Al; N to 1 Al"}}, "at_the_top": {"bonds_to_the_slab_Å": {"C1–Al(s)": [2.02], "N4–Al(s)": [1.88, 1.98], "C5–Al(s)": [2.02], "N10–Al(s)": [1.87]}, "own_bonds_Å": {"C1–N4": 1.46, "C5–C6": 1.51, "C5–N10": 1.37, "N10–C11": 1.47}, "bader_charge_e": -2.86, "bader_charges_e": {"C1": -0.28, "N4": -1.55, "C5": 0.04, "C6": 0.03, "N10": -1.39, "C11": 0.32}, "work_function_eV": {"clean": 4.06, "with_it": 3.84}, "largest_move_of_a_slab_atom_Å": 0.46, "wavenumbers_cm-1": "203i 86 134 157 178 187 213 231 268 292 349 369 458 474 524 616 655 881 914 963 1017 1071 1077 1094 1141 1158 1258 1339 1394 1403 1420 1429 1435 1450 2882 2892 2919 2944 2949 2977 2981 3025", "structure_Å": "C1 0.00 0.00 1.88; H2 -0.51 0.80 2.43; H3 0.73 -0.48 2.55; N4 -0.95 -0.95 1.29; C5 -2.66 -1.18 2.07; C6 -2.60 -0.58 3.45; H7 -2.37 0.49 3.43; H8 -1.87 -1.08 4.11; H9 -3.60 -0.69 3.91; N10 -2.99 -2.51 1.96; C11 -2.68 -3.42 3.06; H12 -1.59 -3.44 3.28; H13 -2.99 -4.44 2.79; H14 -3.21 -3.14 3.99; Al(s) 0.81 0.84 0.23; Al(s) -0.28 -2.21 0.06; Al(s) -2.48 -0.13 0.35; Al(s) -3.41 -3.18 0.26"}}, "notes": ["No barrier was sought between the gas and its adsorbed state."], "run_times": ["a search for a fragment's poses with the learned potential PET-MAD (102 atoms): 779 s on 16 vCPUs (AMD EPYC).", "a search for a step's saddles with the learned potential PET-MAD (102 atoms): 608 s on 16 vCPUs (AMD EPYC).", "rev-vdW-DF2 search for a saddle and its ends in our DFT code, with the learned potential PET-MAD choosing the steps, 2 runs (102 atoms): 910 to 1,387 s each on 16 vCPUs (AMD EPYC, Intel Xeon).", "rev-vdW-DF2 relaxation of a slab in our DFT code (88 atoms): 45 s on 16 vCPUs (AMD EPYC).", "rev-vdW-DF2 single point on a slab in our DFT code, with a search for lower electronic states, 3 runs (88 to 102 atoms): 29 to 498 s each on 16 vCPUs (AMD EPYC, Intel Xeon).", "r²SCAN+rVV10 single point on a slab in our DFT code, with a search for lower electronic states, 2 runs (88 to 102 atoms): 112 to 210 s each on 16 vCPUs (AMD EPYC).", "optB88-vdW single point on a slab in our DFT code, with a search for lower electronic states, 2 runs (88 to 102 atoms): 32 to 71 s each on 16 vCPUs (AMD EPYC).", "RPBE single point on a slab in our DFT code, with a search for lower electronic states, 2 runs (88 to 102 atoms): 34 to 51 s each on 16 vCPUs (AMD EPYC).", "searches for saddles and their ends with a learned potential, and not DFT (102 atoms): 23 s on one shared H100.", "rev-vdW-DF2 force constants of an adsorbate by finite differences in our DFT code, 3 runs (102 atoms): 808 to 1,115 s each on 16 vCPUs (AMD EPYC)."]}